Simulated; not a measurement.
{"material": "amorphous SiO₂/largely crystalline HfO₂ with an oxide layer of 75% Tb and 25% Mg", "family": "dipole layers between amorphous silica and largely crystalline hafnia", "design": {"dopant": "Tb", "codopant": "Mg", "share": 25}, "added_cations_1e14_per_cm2": {"Mg": 1.81, "Tb": 5.44}, "method": "Learned potentials made this structure. NEP89 quenched the two films, and PET-MAD relaxed them, and then, with every mass set to 25 u, melted the middle of the stack at 5000 K, held it at 3200 K for 4.5 ps, cooled it to 1400 K in 9 ps and then to 100 K, and relaxed it. r²SCAN in our DFT code at 500 eV (PAW, Γ point, dipole correction) then relaxed it for up to 12 steps, towards 0.12 eV/Å. Atoms tagged 0 stayed where the potentials put them, and those tagged 2 moved as one body. The undoped stacks' and crystalline oxides' values were calculated beforehand in our DFT code, with the same PAW files. A threshold shift is the vacuum step of a blank, which is the same stack with a layer of HfO₂, less this stack's. The learned potential is poor for open 4f shells, so it melted Y in place of Tb, and only the DFT relaxation tells the two apart. There Tb is trivalent, with its 4f electrons held in the core, so their levels are left out of the gap.", "check_against_measurements": "This method missed its check: for six elements, differences between mean shifts were 0.32 V off, where 0.25 was allowed and predicting no change gives 0.44. That supports a large change's direction, and not its size. The other quantities are unchecked. No measured shift was compared for Tb.", "limits": "There is no silicon channel, gate metal or fixed charge, and the layer was put at the interface by hand. The potentials have no explicit long-range electrostatics. PET-MAD's energies favour large dipoles more than r²SCAN's do, so it probably exaggerates differences between layers. The slab's free faces can set its gap. The melt's height is fixed by an assumed volume for each oxide, which the added thickness mostly repeats.", "note": "This is one small glass. Its step scatters from glass to glass by 0.6 to 1.2 V, depending on the layer, so only the mean of many is a prediction. A state's shares are as our DFT code divides it among the atoms, and another division would give other shares.", "caution": "Some of these results are doubtful; see the notes after them.", "zero_of_the_shifts": "The blank only adds HfO₂ to HfO₂, which should shift nothing, yet its vacuum step lies 0.26 ± 0.05 V from that of the stack with no layer, for an unknown cause. So the zero of these shifts is unsure by about that much, and those from the blank were mostly more negative than the measured ones.", "threshold_shift_of_all_cells_V": {"mean": -0.389, "standard_error": 0.071, "cells": 128, "mean_from_the_stack_with_no_layer": -0.124}, "r2SCAN": {"vacuum_step_hafnia_less_silica_eV": -0.801, "slab_gap_eV": 4.423, "highest_filled_state_shares": {"Si": 0.01, "O": 0.94, "Hf": 0.01, "Tb": 0.03, "Mg": 0.01}, "lowest_empty_state_shares": {"Si": 0.05, "O": 0.54, "Hf": 0.33, "Tb": 0.05, "Mg": 0.03}, "threshold_shift_V": -0.595, "largest_force_left_eV_per_angstrom": 0.212, "dopants": {"Mg": {"effective_coordination_number": 3.23, "oxygen_bond_angstrom": 1.968, "share_of_its_oxygens_on_Si": 0.67, "share_of_its_oxygens_on_Hf": 0.0}, "Tb": {"effective_coordination_number": 5.45, "oxygen_bond_angstrom": 2.286, "share_of_its_oxygens_on_Si": 0.56, "share_of_its_oxygens_on_Hf": 0.44}}, "Si_O_Si_bridges": 42, "oxygens_on_one_Si": 12, "O_O_bonds": 0}, "structure_from_the_learned_potentials": {"cell_angstrom": [10.5, 10.5, 29.0], "elements": "Si O O Si O O O O O O O O O O Si O O O O Si O Si O Si O O O Si O O Si O Si Si O O O O O Si O O Si Si Si Si Si O O O O O O Si Si O O O Si Si Si Si O O O O O O Si Si O O O O Hf O O Hf Hf O O Hf O O O O O Hf Hf O O Hf Hf O O Hf O O O O O Hf O O O Hf Hf Hf O O Hf O O O Hf O O O O O O O O Hf O Hf Hf Hf Hf O O O O O O O O Hf Hf Hf Hf O O O Tb Tb Mg O O O O O O Tb O O Tb O Tb Mg Tb O O", "tags": "1001111100110100100000001010110110011001000101000001100100111100111110012212212222211111122211212111212122211212122211221122112121112212122211111111111111111111111", "positions_angstrom": [[5.786, 5.372, 9.999], [6.033, 1.217, 6.461], [3.886, 8.082, 8.777], [4.203, 3.743, 14.595], [2.102, 5.816, 11.561], [9.109, 10.305, 13.327], [0.014, 0.756, 9.497], [7.201, 1.722, 10.851], [4.447, 2.524, 8.188], [1.002, 2.716, 5.424], [2.882, 3.856, 15.489], [8.721, 3.402, 12.111], [8.086, 0.843, 8.147], [1.398, 7.73, 9.903], [3.244, 1.565, 8.717], [6.092, 9.52, 7.993], [0.567, 6.64, 14.728], [9.304, 9.105, 8.196], [6.905, 5.936, 6.19], [1.547, 9.244, 6.028], [5.449, 5.414, 8.44], [9.769, 4.477, 8.657], [0.288, 3.91, 7.557], [2.596, 6.413, 6.151], [4.283, 7.173, 12.233], [10.462, 9.365, 5.749], [8.685, 9.834, 10.593], [6.982, 0.121, 7.163], [5.839, 8.603, 18.021], [4.395, 4.991, 10.73], [2.14, 1.703, 6.039], [6.906, 4.345, 10.444], [5.349, 0.913, 14.513], [4.805, 9.402, 8.964], [7.857, 9.764, 6.095], [9.0, 3.304, 9.449], [6.94, 1.183, 14.372], [8.753, 5.523, 7.967], [1.642, 5.239, 5.553], [3.648, 5.647, 11.992], [5.622, 3.816, 6.288], [9.032, 7.354, 6.132], [8.516, 5.862, 6.403], [10.244, 3.227, 12.608], [4.952, 2.414, 6.637], [1.06, 1.245, 10.66], [9.152, 8.893, 6.561], [4.192, 6.049, 6.132], [2.104, 0.169, 5.487], [2.278, 7.878, 5.446], [9.487, 4.816, 5.542], [2.573, 1.695, 10.167], [1.31, 0.026, 11.718], [5.515, 5.344, 6.804], [2.284, 7.912, 8.528], [5.236, 9.273, 10.565], [2.138, 6.531, 7.706], [2.01, 1.713, 7.675], [9.107, 10.437, 9.151], [10.058, 6.238, 13.484], [0.839, 6.453, 10.781], [7.922, 3.117, 10.692], [3.814, 0.082, 8.555], [1.738, 9.137, 7.632], [0.058, 5.394, 9.842], [0.215, 4.748, 13.089], [4.916, 10.432, 13.26], [4.301, 2.133, 14.229], [5.603, 7.918, 11.507], [0.465, 4.179, 5.967], [3.65, 2.209, 5.69], [6.242, 6.857, 10.475], [7.214, 10.238, 23.509], [1.966, 3.226, 23.527], [7.362, 8.488, 19.423], [1.966, 10.231, 23.514], [4.41, 6.723, 23.576], [2.19, 8.455, 19.504], [5.838, 3.227, 22.035], [9.654, 3.23, 23.573], [7.214, 3.234, 23.503], [0.593, 10.232, 22.043], [9.655, 6.734, 23.566], [3.648, 1.641, 17.862], [5.054, 10.446, 15.838], [3.646, 4.947, 17.87], [3.37, 3.27, 19.749], [4.799, 3.303, 18.293], [7.408, 5.054, 19.423], [1.966, 6.734, 23.525], [4.41, 3.221, 23.57], [0.596, 3.233, 22.052], [2.231, 4.993, 19.366], [0.789, 4.98, 17.811], [9.979, 4.981, 21.757], [4.968, 10.49, 17.966], [2.002, 8.479, 21.563], [0.832, 1.503, 18.0], [6.167, 1.633, 17.906], [3.479, 7.848, 16.593], [7.25, 8.481, 21.558], [9.956, 6.734, 18.415], [9.977, 8.483, 21.751], [8.577, 10.198, 19.664], [2.005, 4.984, 21.57], [8.508, 8.482, 23.14], [3.258, 1.474, 23.148], [7.512, 1.454, 19.416], [0.851, 6.653, 19.938], [7.252, 4.989, 21.554], [2.245, 1.506, 19.396], [4.409, 10.224, 23.573], [8.837, 1.311, 17.752], [9.655, 10.232, 23.566], [8.505, 1.482, 23.137], [7.249, 1.482, 21.551], [9.666, 3.3, 16.178], [6.083, 6.703, 19.782], [9.978, 1.485, 21.753], [4.722, 1.475, 21.752], [0.858, 10.211, 19.88], [6.072, 3.295, 19.909], [4.728, 4.978, 21.76], [3.258, 8.473, 23.149], [8.615, 6.736, 19.873], [4.818, 6.735, 17.73], [8.506, 4.981, 23.14], [10.064, 10.184, 18.161], [5.84, 10.227, 22.04], [0.872, 3.279, 19.858], [8.67, 5.343, 17.706], [0.9, 8.315, 17.944], [2.002, 1.486, 21.563], [4.726, 8.475, 21.758], [10.429, 10.078, 16.132], [7.215, 6.733, 23.519], [6.147, 4.917, 17.821], [0.596, 6.732, 22.048], [5.844, 6.728, 22.046], [3.261, 4.975, 23.153], [10.043, 3.119, 18.124], [6.06, 10.348, 19.844], [3.361, 6.888, 19.349], [3.344, 10.056, 19.166], [4.768, 8.404, 14.713], [1.459, 8.458, 15.719], [10.109, 9.397, 11.95], [10.384, 7.133, 12.045], [5.626, 4.07, 15.236], [8.6, 6.054, 14.075], [8.834, 8.388, 17.93], [6.482, 8.411, 12.727], [2.714, 9.037, 14.143], [7.225, 0.053, 12.266], [3.875, 4.724, 13.283], [0.08, 2.412, 13.943], [7.292, 5.294, 15.763], [5.858, 6.871, 15.915], [0.882, 4.331, 15.351], [2.956, 10.389, 12.839], [9.189, 1.1, 15.098], [8.574, 3.268, 19.491], [0.584, 2.619, 11.37]]}, "structure_after_r2SCAN": {"cell_angstrom": [10.5, 10.5, 29.0], "elements": "Si O O Si O O O O O O O O O O Si O O O O Si O Si O Si O O O Si O O Si O Si Si O O O O O Si O O Si Si Si Si Si O O O O O O Si Si O O O Si Si Si Si O O O O O O Si Si O O O O Hf O O Hf Hf O O Hf O O O O O Hf Hf O O Hf Hf O O Hf O O O O O Hf O O O Hf Hf Hf O O Hf O O O Hf O O O O O O O O Hf O Hf Hf Hf Hf O O O O O O O O Hf Hf Hf Hf O O O Tb Tb Mg O O O O O O Tb O O Tb O Tb Mg Tb O O", "tags": "1001111100110100100000001010110110011001000101000001100100111100111110012212212222211111122211212111212122211212122211221122112121112212122211111111111111111111111", "positions_angstrom": [[5.705, 5.423, 10.013], [6.033, 1.217, 6.461], [3.886, 8.082, 8.777], [3.771, 3.766, 14.442], [1.948, 5.946, 11.608], [8.876, 10.489, 13.159], [-0.015, 0.852, 9.35], [6.896, 1.755, 10.512], [4.447, 2.524, 8.188], [1.002, 2.716, 5.424], [2.397, 3.778, 15.216], [8.535, 3.107, 11.987], [8.086, 0.843, 8.147], [1.365, 7.774, 9.865], [3.244, 1.565, 8.717], [6.092, 9.52, 7.993], [0.139, 6.856, 14.418], [9.304, 9.105, 8.196], [6.905, 5.936, 6.19], [1.547, 9.244, 6.028], [5.449, 5.414, 8.44], [9.769, 4.477, 8.657], [0.288, 3.91, 7.557], [2.596, 6.413, 6.151], [4.159, 7.312, 12.147], [10.462, 9.365, 5.749], [8.637, 9.937, 10.521], [6.982, 0.121, 7.163], [5.485, 8.918, 17.48], [4.272, 5.103, 10.709], [2.14, 1.703, 6.039], [6.815, 4.403, 10.492], [5.089, 1.154, 14.118], [4.805, 9.402, 8.964], [7.857, 9.764, 6.095], [8.894, 3.335, 9.383], [6.648, 1.512, 13.998], [8.753, 5.523, 7.967], [1.642, 5.239, 5.553], [3.513, 5.798, 11.946], [5.622, 3.816, 6.288], [9.032, 7.354, 6.132], [8.516, 5.862, 6.403], [10.088, 3.316, 12.379], [4.952, 2.414, 6.637], [0.964, 1.399, 10.53], [9.152, 8.893, 6.561], [4.192, 6.049, 6.132], [2.104, 0.169, 5.487], [2.278, 7.878, 5.446], [9.487, 4.816, 5.542], [2.549, 1.732, 10.155], [1.092, 0.25, 11.652], [5.515, 5.344, 6.804], [2.284, 7.912, 8.528], [5.276, 9.32, 10.524], [2.138, 6.531, 7.706], [2.01, 1.713, 7.675], [9.113, 10.469, 9.09], [9.641, 6.402, 13.189], [0.722, 6.541, 10.728], [7.737, 3.083, 10.534], [3.814, 0.082, 8.555], [1.738, 9.137, 7.632], [0.041, 5.407, 9.808], [-0.21, 4.914, 12.768], [4.729, 10.623, 12.895], [3.937, 2.279, 13.738], [5.544, 7.983, 11.494], [0.465, 4.179, 5.967], [3.65, 2.209, 5.69], [6.19, 6.89, 10.506], [6.72, 10.584, 23.003], [1.472, 3.573, 23.02], [6.931, 8.826, 18.931], [1.472, 10.577, 23.008], [3.915, 7.07, 23.069], [1.762, 8.765, 19.02], [5.344, 3.573, 21.529], [9.159, 3.576, 23.066], [6.719, 3.58, 22.996], [0.099, 10.578, 21.536], [9.161, 7.08, 23.06], [3.217, 1.904, 17.36], [4.729, 10.741, 15.431], [3.195, 5.318, 17.351], [2.89, 3.595, 19.155], [4.365, 3.615, 17.665], [6.964, 5.369, 18.983], [1.471, 7.08, 23.019], [3.915, 3.568, 23.064], [0.101, 3.579, 21.545], [1.785, 5.314, 18.875], [0.349, 5.295, 17.316], [9.484, 5.327, 21.251], [4.516, 10.775, 17.528], [1.508, 8.825, 21.057], [0.398, 1.9, 17.494], [5.731, 1.907, 17.428], [3.088, 8.297, 16.324], [6.756, 8.827, 21.052], [9.5, 7.064, 17.926], [9.482, 8.829, 21.245], [8.113, 10.534, 19.193], [1.511, 5.33, 21.064], [8.014, 8.828, 22.634], [2.764, 1.82, 22.642], [7.035, 1.783, 18.936], [0.373, 6.981, 19.44], [6.758, 5.335, 21.047], [1.806, 1.836, 18.88], [3.914, 10.57, 23.067], [8.417, 1.645, 17.289], [9.161, 10.578, 23.059], [8.011, 1.828, 22.63], [6.754, 1.828, 21.045], [9.121, 3.674, 15.708], [5.607, 7.06, 19.296], [9.483, 1.831, 21.246], [4.228, 1.821, 21.245], [0.405, 10.553, 19.376], [5.581, 3.61, 19.385], [4.233, 5.324, 21.254], [2.763, 8.82, 22.642], [8.15, 7.081, 19.378], [4.406, 7.036, 17.375], [8.011, 5.327, 22.634], [9.631, 10.497, 17.724], [5.345, 10.574, 21.534], [0.376, 3.643, 19.374], [8.235, 5.618, 17.268], [0.454, 8.617, 17.496], [1.508, 1.832, 21.057], [4.231, 8.821, 21.251], [10.113, 10.402, 15.754], [6.721, 7.079, 23.013], [5.721, 5.272, 17.432], [0.102, 7.078, 21.542], [5.35, 7.074, 21.539], [2.766, 5.321, 22.647], [9.555, 3.462, 17.685], [5.592, 10.654, 19.358], [2.907, 7.175, 18.954], [2.892, 10.384, 18.743], [4.455, 8.666, 14.418], [1.072, 8.758, 15.309], [9.989, 9.581, 11.901], [10.138, 7.284, 11.81], [5.052, 3.905, 15.42], [8.165, 6.208, 13.708], [8.406, 8.729, 17.442], [6.346, 8.53, 12.736], [2.424, 9.3, 13.78], [7.025, 0.166, 12.037], [3.75, 4.945, 13.284], [0.021, 2.602, 13.734], [6.845, 5.381, 15.418], [5.338, 6.935, 15.486], [0.493, 4.592, 15.057], [2.754, 10.837, 12.7], [8.873, 1.449, 14.79], [8.099, 3.585, 19.046], [0.505, 2.835, 11.135]]}, "notes_on_the_results": {"known_limit": "Where our DFT code holds a lanthanide's 4f shell in the core, it uses pslibrary's PAW files with an added f projector. That projector was set by agreement with VASP, so a repeat in VASP isn't wholly independent. "}, "run_times": ["melt and quench of 2 cells with the learned potential PET-MAD, 64 runs (163 atoms): 2,876 to 5,284 s each on 4 vCPUs (AMD EPYC, Intel Xeon).", "r²SCAN relaxation in our DFT code, 128 runs (163 atoms): 132 to 1,214 s each on 16 vCPUs (AMD EPYC, Intel Xeon).", "HSE06 single point in our DFT code, 4 runs (163 atoms): 536 to 1,090 s each on 16 vCPUs (AMD EPYC, Intel Xeon)."]}